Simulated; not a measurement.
{"series": "Permittivity and gap: Ruddlesden–Popper Sr₄Ti₃O₁₀, as a (001) film clamped to the lattice of an electrode", "what_changes": "the electrode", "about": "These values are gathered from the members' own records, and the series may have further members that aren't given here. A pair of members is compared in the methods that have both. The methods disagree on it if two put it in opposite orders, each by more than any stated margin, and it's otherwise too close to tell if one is within that margin. Signs are counted likewise. A percentage is null where the mean size is within the margin. Agreement between methods doesn't show that they're right.", "quantities": [{"quantity": "1000 over the static permittivity normal to the film", "methods_and_checks": ["DFT in VASP at 0 K, in small ordered cells, from structures that the learned potential PET-MAD proposed. Each functional has its own relaxations. A ferroelectric cell's permittivity is that of one frozen domain. So a dopant or strain that makes it more polar can lower it here, and yet raise it at room temperature, by bringing the Curie point nearer. No such permittivity has a check against measurements. Of the checks against measurements that bear on such cells, r²SCAN+rVV10 passed 2 and missed 3, as the members' records say."], "members": [{"member": "LaNiO₃", "note": "Its own record lists a doubt.", "r²SCAN+rVV10": 18.7, "PBEsol": 17.3, "LDA": 20.8}, {"member": "SrMoO₃", "note": "By formal charges, its ions' shifts give a polarisation in µC/cm² of 14.3 in r²SCAN+rVV10, 16 in PBEsol and 13.3 in the LDA. Its own record lists a doubt.", "r²SCAN+rVV10": 33.0, "PBEsol": 31.4, "LDA": 34.3}, {"member": "SrRuO₃", "note": "By formal charges, its ions' shifts give a polarisation in µC/cm² of 0 in r²SCAN+rVV10, 2 in PBEsol and 0 in the LDA. Its own record lists a doubt.", "r²SCAN+rVV10": 27.7, "PBEsol": 26.0, "LDA": 29.2}, {"member": "SrVO₃", "r²SCAN+rVV10": 19.9, "PBEsol": 18.5, "LDA": 22.2}], "agreement": {"margin": 0.5, "all methods": {"on_each_member's_sign": {"agree": 4, "disagree": 0}, "on_each_pair's_order": {"agree": 6, "disagree": 0}}, "PBEsol against r²SCAN+rVV10": {"on_each_member's_sign": {"agree": 4, "disagree": 0}, "on_each_pair's_order": {"agree": 6, "disagree": 0}, "mean_difference": -1.52, "mean_absolute_difference_as_percent_of_the_mean_size": 6.1, "mean_absolute_difference_in_changes_between_members_as_percent_of_their_mean_size": 2.2}, "LDA against r²SCAN+rVV10": {"on_each_member's_sign": {"agree": 4, "disagree": 0}, "on_each_pair's_order": {"agree": 6, "disagree": 0}, "mean_difference": 1.8, "mean_absolute_difference_as_percent_of_the_mean_size": 7.3, "mean_absolute_difference_in_changes_between_members_as_percent_of_their_mean_size": 7.1}}}, {"quantity": "1000 over the mean static permittivity", "methods_and_checks": ["DFT in VASP at 0 K, in small ordered cells, from structures that the learned potential PET-MAD proposed. Each functional has its own relaxations. A ferroelectric cell's permittivity is that of one frozen domain. So a dopant or strain that makes it more polar can lower it here, and yet raise it at room temperature, by bringing the Curie point nearer. No such permittivity has a check against measurements. Of the checks against measurements that bear on such cells, r²SCAN+rVV10 passed 2 and missed 3, as the members' records say."], "members": [{"member": "LaNiO₃", "note": "Its own record lists a doubt.", "r²SCAN+rVV10": 14.8, "PBEsol": 13.1, "LDA": 16.3}, {"member": "SrMoO₃", "note": "By formal charges, its ions' shifts give a polarisation in µC/cm² of 14.3 in r²SCAN+rVV10, 16 in PBEsol and 13.3 in the LDA. Its own record lists a doubt.", "r²SCAN+rVV10": 11.3, "PBEsol": 13.0, "LDA": 10.7}, {"member": "SrRuO₃", "note": "By formal charges, its ions' shifts give a polarisation in µC/cm² of 0 in r²SCAN+rVV10, 2 in PBEsol and 0 in the LDA. In PBEsol a direction is too flat to resolve, so the value may be as low as 0. Its own record lists a doubt.", "r²SCAN+rVV10": 1.8, "PBEsol": 0.3, "LDA": 4.1}, {"member": "SrVO₃", "r²SCAN+rVV10": 14.1, "PBEsol": 12.1, "LDA": 15.2}], "agreement": {"margin": 0.4, "all methods": {"on_each_member's_sign": {"agree": 3, "disagree": 0, "too_close_to_tell": 1}, "on_each_pair's_order": {"agree": 4, "disagree": 1, "too_close_to_tell": 1}}, "PBEsol against r²SCAN+rVV10": {"on_each_member's_sign": {"agree": 3, "disagree": 0, "too_close_to_tell": 1}, "on_each_pair's_order": {"agree": 4, "disagree": 1, "too_close_to_tell": 1}, "mean_difference": -0.875, "mean_absolute_difference_as_percent_of_the_mean_size": 16.4, "mean_absolute_difference_in_changes_between_members_as_percent_of_their_mean_size": 27.0}, "LDA against r²SCAN+rVV10": {"on_each_member's_sign": {"agree": 4, "disagree": 0}, "on_each_pair's_order": {"agree": 6, "disagree": 0}, "mean_difference": 1.07, "mean_absolute_difference_as_percent_of_the_mean_size": 13.1, "mean_absolute_difference_in_changes_between_members_as_percent_of_their_mean_size": 21.8}}}, {"quantity": "the permittivity between fields of ±1 MV/cm normal to the film", "methods_and_checks": ["DFT in VASP at 0 K, in small ordered cells, from structures that the learned potential PET-MAD proposed. Each functional has its own relaxations. Of the checks against measurements that bear on such cells, r²SCAN+rVV10 passed none and missed 1, as the members' records say."], "members": [{"member": "LaNiO₃", "note": "Its own record lists a doubt.", "r²SCAN+rVV10": 53.1, "PBEsol": 57.2, "LDA": 47.8}, {"member": "SrMoO₃", "note": "Its own record lists a doubt.", "r²SCAN+rVV10": 30.2, "PBEsol": 31.8, "LDA": 29.1}, {"member": "SrRuO₃", "note": "Its own record lists a doubt.", "r²SCAN+rVV10": 36.1, "PBEsol": 38.4, "LDA": 34.2}, {"member": "SrVO₃", "r²SCAN+rVV10": 50.0, "PBEsol": 53.5, "LDA": 44.8}], "agreement": {"margin": 1.4, "all methods": {"on_each_member's_sign": {"agree": 4, "disagree": 0}, "on_each_pair's_order": {"agree": 6, "disagree": 0}}, "PBEsol against r²SCAN+rVV10": {"on_each_member's_sign": {"agree": 4, "disagree": 0}, "on_each_pair's_order": {"agree": 6, "disagree": 0}, "mean_difference": 2.88, "mean_absolute_difference_as_percent_of_the_mean_size": 6.8, "mean_absolute_difference_in_changes_between_members_as_percent_of_their_mean_size": 10.5}, "LDA against r²SCAN+rVV10": {"on_each_member's_sign": {"agree": 4, "disagree": 0}, "on_each_pair's_order": {"agree": 6, "disagree": 0}, "mean_difference": -3.38, "mean_absolute_difference_as_percent_of_the_mean_size": 8.0, "mean_absolute_difference_in_changes_between_members_as_percent_of_their_mean_size": 19.2}}}, {"quantity": "the gap, in eV", "methods_and_checks": ["DFT in VASP at 0 K, in small ordered cells, from structures that the learned potential PET-MAD proposed. Each functional has its own relaxations, but for the hybrids and any G₀W₀, which are on the r²SCAN+rVV10 structures. Of the checks against measurements that bear on such cells, HSE06 passed 1 and missed none, as the members' records say."], "members": [{"member": "LaNiO₃", "note": "Its own record lists a doubt.", "r²SCAN+rVV10": 2.51, "PBEsol": 2.14, "LDA": 2.18, "HSE06": 3.63, "dielectric-dependent hybrid": 3.69}, {"member": "SrMoO₃", "note": "Its own record lists a doubt.", "r²SCAN+rVV10": 2.39, "PBEsol": 2.08, "LDA": 2.0, "HSE06": 3.53, "dielectric-dependent hybrid": 3.65}, {"member": "SrRuO₃", "note": "Its own record lists a doubt.", "r²SCAN+rVV10": 2.26, "PBEsol": 1.85, "LDA": 1.85, "HSE06": 3.39, "dielectric-dependent hybrid": 3.44}, {"member": "SrVO₃", "r²SCAN+rVV10": 2.46, "PBEsol": 2.08, "LDA": 2.1, "HSE06": 3.58, "dielectric-dependent hybrid": 3.64}], "agreement": {"margin": 0.02, "all methods": {"on_each_member's_sign": {"agree": 4, "disagree": 0}, "on_each_pair's_order": {"agree": 5, "disagree": 0, "too_close_to_tell": 1}}, "PBEsol against r²SCAN+rVV10": {"on_each_member's_sign": {"agree": 4, "disagree": 0}, "on_each_pair's_order": {"agree": 5, "disagree": 0, "too_close_to_tell": 1}, "mean_difference": -0.367, "mean_absolute_difference_as_percent_of_the_mean_size": 15.3, "mean_absolute_difference_in_changes_between_members_as_percent_of_their_mean_size": 37.8}, "LDA against r²SCAN+rVV10": {"on_each_member's_sign": {"agree": 4, "disagree": 0}, "on_each_pair's_order": {"agree": 6, "disagree": 0}, "mean_difference": -0.372, "mean_absolute_difference_as_percent_of_the_mean_size": 15.5, "mean_absolute_difference_in_changes_between_members_as_percent_of_their_mean_size": 32.9}, "HSE06 against r²SCAN+rVV10": {"on_each_member's_sign": {"agree": 4, "disagree": 0}, "on_each_pair's_order": {"agree": 6, "disagree": 0}, "mean_difference": 1.13, "mean_absolute_difference_as_percent_of_the_mean_size": 46.9, "mean_absolute_difference_in_changes_between_members_as_percent_of_their_mean_size": 8.5}, "dielectric-dependent hybrid against r²SCAN+rVV10": {"on_each_member's_sign": {"agree": 4, "disagree": 0}, "on_each_pair's_order": {"agree": 5, "disagree": 0, "too_close_to_tell": 1}, "mean_difference": 1.2, "mean_absolute_difference_as_percent_of_the_mean_size": 49.9, "mean_absolute_difference_in_changes_between_members_as_percent_of_their_mean_size": 29.3}}}]}